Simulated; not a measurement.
{"formula": "AuNp(PO4)2", "space_group": "P-1", "property": "Bader charges", "method": {"name": "r²SCAN+U (U = 1 eV on Np), with Bader's analysis of the density", "program": "our DFT code", "known_error": "In our tests on over 100 crystals, our DFT code's and VASP's mean charges of an element differed by 0.01 e in the median, and by about 0.3 e at most, in perchlorates, where our DFT code's match a calculation with all the electrons."}, "notes": ["A Bader charge is not an oxidation state: in a salt it's usually smaller, and in an alloy it also counts how the atoms share the space.", "Our own script averages the atoms' charges, and gives any maximum of the density on a bond between two like atoms of a non-metal or metalloid to those atoms.", "The values leave out spin–orbit coupling.", "The remaining notes are on the crystal's structure and ground state.", "The ground state's moments on neptunium are the spins alone, without the orbital moments that spin–orbit coupling brings. The real moments on neptunium, and their order, may be quite different, or they may vanish.", "An order of f orbitals can distort a crystal far more here than it really does.", "The ground state's two gaps alone don't show whether spin–orbit coupling has inverted the bands.", "With spin–orbit coupling a gap in r²SCAN+U is usually too narrow, unless the bands are inverted, so it needn't be nearer the real one than the gap without.", "r²SCAN+U can choose the wrong magnetic order, or give one to a crystal that really has none."], "caution": "The crystal's structure or ground state is in some doubt; see the notes after the results.", "structure": {"cell": {"a": 5.298, "b": 5.5, "c": 8.443, "alpha": 76.37, "beta": 76.74, "gamma": 62.24}, "sites": [["Au", "1a", 0, 0, 0], ["Np", "1b", 0, 0, 0.5], ["P", "2i", 0.2979, 0.299, 0.7081], ["O", "2i", 0.1757, 0.2589, 0.8864], ["O", "2i", 0.1815, 0.2052, 0.5927], ["O", "2i", 0.2302, 0.6079, 0.6491], ["O", "2i", 0.3686, 0.8706, 0.3158]], "relaxed_in": "r²SCAN+U (U = 1 eV on Np)", "starting_structure": "a calculated one from the Alexandria database"}, "values": {"mean_charges_e": {"Au": 0.58, "Np": 2.92, "P": 3.89, "O": -1.41}, "mean_basin_volumes_Å3": {"Au": 32.5, "Np": 15.4, "P": 2.9, "O": 16.9}}, "ground_state": {"method": "r²SCAN+U", "program": "our DFT code", "energy_above_hull_meV_per_atom": 102, "magnetic_order": "ferromagnetic", "kind_of_order_is_decided_in_this_method": false}, "notes_on_the_results": {"notes": ["The basins leave out 10% of the cell, where the density is under 0.001 electrons per bohr³.", "The remaining notes are on the crystal's structure and ground state.", "The crystal's relaxation began in space group C2/m with 12 atoms in the primitive cell, and didn't keep that symmetry.", "The magnetic order is undecided, since the lowest states are too close to rank with confidence."]}, "run_times": {"this_property": ["Our DFT code, r²SCAN+U single point with Bader charges (12 atoms, 224 k-points, spin-polarised): 46 s on 16 vCPUs (Intel Xeon)."]}}